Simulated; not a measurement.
{"formula": "MgZr2Ir2", "space_group": "P4/mbm", "property": "Bader charges", "method": {"name": "r²SCAN, with Bader's analysis of the density", "program": "our DFT code", "known_error": "In our tests on over 100 crystals, our DFT code's and VASP's mean charges of an element differed by 0.01 e in the median, and by about 0.3 e at most, in perchlorates, where our DFT code's match a calculation with all the electrons."}, "notes": ["A Bader charge is not an oxidation state: in a salt it's usually smaller, and in an alloy it also counts how the atoms share the space.", "Our own script averages the atoms' charges, and gives any maximum of the density on a bond between two like atoms of a non-metal or metalloid to those atoms.", "Electrons between the atoms, as in an electride, count as an atom's unless the density has a maximum there.", "The values leave out spin–orbit coupling."], "values": {"mean_charges_e": {"Mg": 1.39, "Zr": 1.64, "Ir": -2.34}, "mean_basin_volumes_Å3": {"Mg": 8.3, "Zr": 13.7, "Ir": 29.6}}, "structure": {"cell": {"a": 7.745, "c": 3.164}, "sites": [["Mg", "2a", 0, 0, 0], ["Zr", "4h", 0.1575, 0.6575, 0.5], ["Ir", "4g", 0.3607, 0.8607, 0]], "relaxed_in": "r²SCAN", "starting_structure": "a calculated one from the Alexandria database"}, "ground_state": {"method": "r²SCAN", "program": "our DFT code", "energy_above_hull_meV_per_atom": 54, "magnetic_order": "none"}, "run_times": {"this_property": ["Our DFT code, r²SCAN single point with Bader charges (10 atoms, 450 k-points): 51 s on 4 vCPUs (Intel Xeon)."]}}